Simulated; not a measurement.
{"formula": "Ti4ZnC2As", "space_group": "P-6m2", "property": "Bader charges", "method": {"name": "r²SCAN, with Bader's analysis of the density", "program": "our DFT code", "known_error": "In our tests on over 100 crystals, our DFT code's and VASP's mean charges of an element differed by 0.01 e in the median, and by about 0.3 e at most, in perchlorates, where our DFT code's match a calculation with all the electrons."}, "notes": ["Sites are numbered by element in the order of the structure's list, and are given only where an element's atoms differ by 0.05 e or more.", "A Bader charge is not an oxidation state: in a salt it's usually smaller, and in an alloy it also counts how the atoms share the space.", "Our own script averages the atoms' charges, and gives any maximum of the density on a bond between two like atoms of a non-metal or metalloid to those atoms.", "Electrons between the atoms, as in an electride, count as an atom's unless the density has a maximum there."], "structure": {"cell": {"a": 3.117, "c": 12.841}, "sites": [["Ti", "2g", 0, 0, 0.3507], ["Ti", "2h", "1/3", "2/3", 0.173], ["Zn", "1a", 0, 0, 0], ["C", "2i", "2/3", "1/3", 0.2603], ["As", "1d", "1/3", "2/3", 0.5]], "relaxed_in": "r²SCAN", "starting_structure": "a calculated one from the Open Quantum Materials Database"}, "values": {"mean_charges_e": {"Ti": 1.54, "Zn": -0.9, "C": -2.06, "As": -1.13}, "charges_of_unlike_sites_e": {"Ti1": 1.57, "Ti2": 1.5}, "mean_basin_volumes_Å3": {"Ti": 9.6, "Zn": 22.3, "C": 13.4, "As": 20.7}}, "ground_state": {"method": "r²SCAN", "program": "our DFT code", "energy_above_hull_meV_per_atom": 104, "magnetic_order": "none"}, "run_times": {"this_property": ["Our DFT code, r²SCAN single point with Bader charges (8 atoms, 1,024 k-points): 27 s on 4 vCPUs (Intel Xeon)."]}}